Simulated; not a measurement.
{"formula": "Mg3(BO3)(OH)3", "space_group": "P6_3/m", "property": "Seebeck coefficient against doping and temperature", "of": {"carriers": "holes"}, "method": {"name": "Boltzmann equation at a constant relaxation time, on r²SCAN's bands with spin–orbit coupling", "program": "The DFT code and BoltzTraP2 26.3.1", "known_error": "In our only tests with gaps over 1 eV in r²SCAN, on three oxides and TiCoSb, whose gaps reach 2.2 eV, it fell short of all 14 measured coefficients, typically by a third."}, "notes": ["BoltzTraP2 interpolated the bands from 67 k-points that symmetry leaves distinct, and misses further points near the edges by about 1 meV.", "Each mass is that of one parabolic band with as many holes and the same conductivity or Seebeck coefficient.", "The values without an axis are for grains of all orientations side by side.", "While one sign of carrier conducts, the coefficient depends on how the relaxation time changes with energy, and not on its length. The second set of values has scattering in proportion to the density of states, which in doped crystals missed measurements by more, nearly always falling short, and sometimes had the wrong sign.", "Doping only moves the Fermi level in the static crystal's bands, which is crude at 10²¹ per cm³. Phonon drag and polarons are left out, and whether the crystal can be so doped or so heated isn't calculated.", "The remaining notes are on the crystal's structure and ground state.", "The gap in r²SCAN is typically 20 to 30% too narrow, by our tests."], "caution": "Some of these results are doubtful; see the notes after them.", "structure": {"cell": {"a": 9.013, "c": 3.15}, "sites": [["Mg", "6h", 0.3767, 0.0336, 0.25], ["H", "6h", 0.1712, 0.1667, 0.25], ["B", "2c", "1/3", "2/3", 0.25], ["O", "6h", 0.1572, 0.6013, 0.25], ["O", "6h", 0.292, 0.2064, 0.25]], "relaxed_in": "r²SCAN", "starting_structure": "a calculated one from the Materials Project"}, "values": {"net_doping_per_cm3": [1e+18, 1e+19, 1e+20, 1e+21], "seebeck_coefficient_microvolt_per_K": {"300 K": [887, 688, 490, 291], "600 K": [906, 708, 510, 309], "900 K": [910, 712, 513, 312]}, "seebeck_coefficient_with_scattering_by_density_of_states_microvolt_per_K": {"300 K": [968, 770, 572, 373], "600 K": [976, 778, 579, 378], "900 K": [962, 764, 565, 363]}, "seebeck_coefficient_by_axis_microvolt_per_K": {"a": {"300 K": [902, 704, 505, 308], "600 K": [917, 718, 520, 319], "900 K": [911, 713, 514, 313]}, "c": {"300 K": [851, 652, 454, 252], "600 K": [870, 672, 474, 273], "900 K": [904, 706, 508, 310]}}, "conductivity_over_relaxation_time_1e18_per_ohm_m_s": {"300 K": [0.00077, 0.0077, 0.077, 0.76], "600 K": [0.00078, 0.0078, 0.078, 0.78], "900 K": [0.00076, 0.0076, 0.076, 0.76]}, "conductivity_over_relaxation_time_by_axis_1e18_per_ohm_m_s": {"a": {"300 K": [0.00081, 0.0081, 0.081, 0.81], "600 K": [0.00092, 0.0092, 0.092, 0.93], "900 K": [0.00092, 0.0092, 0.092, 0.92]}, "c": {"300 K": [0.00069, 0.0069, 0.069, 0.67], "600 K": [0.00051, 0.0051, 0.051, 0.49], "900 K": [0.00044, 0.0044, 0.044, 0.43]}}, "fermi_level_below_the_valence_band_top_eV": {"300 K": [-0.22, -0.16, -0.1, -0.04], "600 K": [-0.47, -0.35, -0.23, -0.11], "900 K": [-0.72, -0.54, -0.36, -0.17]}, "conductivity_mass_in_electron_masses": {"300 K": [37, 37, 37, 37], "600 K": [36, 36, 36, 36], "900 K": [37, 37, 37, 37]}, "seebeck_mass_in_electron_masses": {"300 K": [21, 21, 21, 20], "600 K": [12, 12, 12, 12], "900 K": [8.4, 8.4, 8.4, 8.1]}, "highest_power_factor_over_relaxation_time_1e10_W_per_m_K2_s": {"300 K": 6.5, "600 K": 7.5, "900 K": 7.4}, "doping_at_that_power_factor_per_cm3": {"300 K": 1e+21, "600 K": 1e+21, "900 K": 1e+21}, "seebeck_coefficient_at_that_power_factor_microvolt_per_K": {"300 K": 291, "600 K": 309, "900 K": 312}, "gap_of_these_bands_eV": 4.1}, "ground_state": {"method": "r²SCAN", "program": "dft", "energy_above_hull_meV_per_atom": 11, "magnetic_order": "none"}, "notes_on_the_results": {"notes": ["The holes are so heavy that they may hop rather than move in bands, which the calculation assumes.", "The bands have a gap of 4.10 eV, against a gap of 4.10 eV without spin–orbit coupling.", "Within 0.3 eV of their top, the valence bands have maxima at Γ (one valley), at H (one valley, 0.03 eV lower) and at K (2 valleys, 0.27 eV lower). Valleys with a barrier of under 15 meV between them count as one.", "The highest power factor is sought among the dopings of 10¹⁷ to 10²¹ per cm³ that give the coefficient the carriers' own sign, and leave the Fermi level within 0.5 eV of the gap. At 300, 600 and 900 K it is still rising at one of those limits."]}, "run_times": {"this_property": ["r²SCAN+SOC single point with band energies, 2 runs (26 atoms, 63 k-points): 16 s (bands at 28 k-points) and 41 s (bands at 71 k-points) on 16 vCPUs (Intel Xeon).", "BoltzTraP2, band interpolation and Boltzmann transport (26 atoms, 15 bands, 67 irreducible k-points): 6 s on 4 vCPUs (AMD EPYC).", "BoltzTraP2, band interpolation and search for valleys (26 atoms, 15 bands, 67 irreducible k-points): 2 s on 4 vCPUs (AMD EPYC).", "Together these used 16 vCPU-minutes."]}}